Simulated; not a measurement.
{"formula": "SrCO3", "space_group": "Pnma", "property": "point defect", "of": {"defect": "Ba on Sr's site"}, "method": {"name": "DD-RSH-CAM supercell at one k-point, with the atoms held where r²SCAN left them after a search in PBEsol, and corrected for its size", "program": "VASP 6.6.1, with our DFT code for the band gap and the permittivities, and pydefect 0.10.1 for the correction"}, "notes": ["Charges from +2 to −2 were calculated, in a supercell of 80 atoms whose images lie 10.3 Å apart. There, at one mean-value k-point, away from Γ, VASP relaxed 17 defect structures with PBEsol, and then, with r²SCAN, the best at each charge that the defect held. A relaxation stops, often at its first step in the second functional, once it is predicted to gain under 4 meV more in the first or 8 meV in the second, and that gain is counted. One that runs out of steps may have up to 50 meV left. The size correction (after Kumagai and Oba) uses a static permittivity of 6.3 to 7.9 by axis.", "VASP then ran DD-RSH-CAM on four of the defect's structures and on the perfect cell, with the atoms held. Those are the states that were stable in r²SCAN or might become so, and the hybrid hasn't tested any other charge. The valence-band top is the perfect cell's highest level, moved by r²SCAN's step from its k-point to the true top, and the gap of 9.4 eV is DD-RSH-CAM's by our DFT code. DD-RSH-CAM's share of exact exchange falls from 100% at short range to 38% at long range, which is the inverse of the crystal's electronic permittivity, and is half way between at 0.3 Å.", "An electron that might trap itself beside it wasn't sought. This Ba has its usual valence at a charge of 0, so at −2 the last electrons may be trapped on the host's atoms beside it. Only the nearest neighbours are listed, so longer bonds may be left out.", "In our tests on nine oxides of Zn, Cd or main-group metals, DD-RSH-CAM's gap was always wider than the measured one, by 0.7 eV on average. So this gap may be too wide, and levels may lie nearer one edge or both than is given.", "The remaining notes are on the crystal's structure and ground state.", "The gap in r²SCAN is typically 20 to 30% too narrow, by our tests."], "caution": "Some of these results are doubtful; see the notes after them.", "structure": {"cell": {"a": 5.987, "b": 5.114, "c": 8.434}, "sites": [["Sr", "4c", 0.2434, 0.25, 0.0837], ["C", "4c", 0.087, 0.25, 0.7416], ["O", "4c", 0.0963, 0.25, 0.5894], ["O", "8d", 0.0876, 0.0321, 0.8183]], "relaxed_in": "r²SCAN", "starting_structure": "a measured one from the Crystallography Open Database"}, "values": {"host_band_gap_eV": 9.42, "stable_charges": null, "transition_levels": [{"charges": "+1/0", "above_valence_band_eV": null, "below_conduction_band_eV": null}, {"charges": "0/-1", "above_valence_band_eV": null, "below_conduction_band_eV": null}, {"charges": "-1/-2", "above_valence_band_eV": null, "below_conduction_band_eV": null}]}, "ground_state": {"method": "r²SCAN", "program": "our DFT code", "energy_above_hull_meV_per_atom": 0, "magnetic_order": "none"}, "notes_on_the_results": {"notes": ["The study in r²SCAN has these doubts. At a charge of −1, but for the move of the conduction-band bottom to HSE06's, electrons are bound hardly more deeply than in the perfect crystal, if at all, and may lie on the host. So that charge isn't counted. A hole traps itself beside it by 0.77 eV, and in the perfect crystal by 0.79 eV, so the defect hardly binds it, and the energy and levels at a charge of +1 aren't counted. Whether a charge more negative than 0 is stable isn't known, since that turns on an energy that this method can't give. The hybrid ran only on its structures, so a level beside a charge of +1 and −1 isn't settled here either.", "As the Fermi level rises through the gap, the defect's charge seems to go from +1 to 0, then −1, then −2. (+1/0) isn't settled, and came out 1.42 eV above the valence-band top and 8.01 eV below the conduction-band bottom. (0/−1) isn't settled, and came out 8.40 eV above the valence-band top and 1.02 eV below the conduction-band bottom. (−1/−2) isn't settled, and came out 8.46 eV above the valence-band top and 0.96 eV below the conduction-band bottom.", "Counting from the valence-band top, the study from r²SCAN's energies, in HSE06's gap of 6.4 eV, has (+1/0) at 0.77 eV; (0/−1) at 6.01 eV; (−1/−2) at 6.20 eV. That puts (+1/0) 5.68 eV, (0/−1) 0.44 eV and (−1/−2) 0.24 eV below HSE06's conduction-band bottom. That study's energy at a charge of +1 isn't plain r²SCAN's, whose self-interaction tends to spread a carrier. The trapped hole's energy is taken from its orbital, as calculated in the same structure without that carrier. Not all of that study's levels are settled.", "At a charge of 0, it has 9 O at 2.68 to 2.82 Å and 3 C at 3.14 Å, where Sr had 9 O at 2.57 to 2.73 Å and 3 C at 3.05 Å. At a charge of −1, with one unpaired electron and 40% of the atoms' spin on one C, it has 9 O at 2.67 to 2.87 Å and 3 C at 3.15 to 3.19 Å, where Sr had 9 O at 2.57 to 2.73 Å and 3 C at 3.05 Å. At a charge of +1, with one unpaired electron and 69% of the atoms' spin on one O, it has 9 O at 2.68 to 2.92 Å and 3 C at 3.10 to 3.23 Å, where Sr had 9 O at 2.57 to 2.73 Å and 3 C at 3.05 Å. At a charge of −2, it has 9 O at 2.57 to 3.03 Å and 1 C at 3.17 Å, where Sr had 9 O at 2.57 to 2.73 Å and 3 C at 3.05 Å (of which 2 C are now 3.27 to 3.34 Å away), and lies 0.3 Å off the site, and one O atom has moved 1.3 Å off its site.", "At a charge of +1, DD-RSH-CAM leaves a force of 3.9 eV/Å, net of any in the perfect cell, on an atom, so that state might gain up to some tenths of an eV by relaxing. With self-interaction taken out, the study in r²SCAN traps a hole 0.77 eV from the valence-band top, at a charge of +1. Methods can differ by half an eV or more on such a carrier, even on one structure."], "on_the_method": {"known_error": "This sort of defect wasn't checked systematically, but donors' levels deeper than 0.1 eV were 0.4 eV from measured ones on average, and anion vacancies' 0.2 eV."}}, "run_times": {"this_property": ["Our DFT code, r²SCAN DFPT permittivity and Born charges with their ground state (20 atoms, 36 k-points, further k-points of its own for the field's response): 14 s on 16 vCPUs (AMD EPYC).", "Our DFT code, RPA@r²SCAN dielectric matrix at one q-point with its ground state (20 atoms, 2 k-points, 1,077 empty bands, 150 eV screening cutoff): 27 s on 16 vCPUs (Intel Xeon).", "Our DFT code, DD-RSH-CAM single point (20 atoms, 24 k-points): 53 s on 16 vCPUs (Intel Xeon).", "Our DFT code, DD-RSH-CAM's screened stand-in single point with band energies (20 atoms, 24 k-points, bands at 1 k-point): 27 s on 16 vCPUs (AMD EPYC).", "Our DFT code, r²SCAN single point (20 atoms, 36 k-points): 4 s on 4 vCPUs (AMD EPYC).", "Our DFT code, HSE06 single point with band energies (20 atoms, 24 k-points, bands at 1 k-point): 35 s on 16 vCPUs (Intel Xeon).", "Our DFT code, r²SCAN single point with band energies (20 atoms, 90 k-points, bands at 4 k-points): 10 s on 4 vCPUs (AMD EPYC).", "Our DFT code, r²SCAN DFPT Γ-point phonons, permittivity and Born charges with their ground state (20 atoms, 36 k-points, further k-points of its own for the field's response): 32 s on 16 vCPUs (AMD EPYC).", "pydefect, finite-size charge corrections, 25 runs: 2 to 6 s each on 4 vCPUs, summing to 70 s.", "Its runs, timed or not, include those on the perfect crystal, and the semilocal search for the defect's structures."]}}